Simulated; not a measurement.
{"property": "hyperfine couplings of a paramagnetic defect, as ESR and ENDOR would see them", "host": "hexagonal La₂O₃", "formula": "La2O3", "defect": "Al on a site of La", "symbol": "Al_La", "charge": 1, "spin_S": "1/2", "method": "Every coupling is calculated by DFT, and not measured, in the plane-wave PAW program VASP 6.6.1 (a patched build), with the tensors as in Szász, Hornos, Marsman and Gali (Phys. Rev. B 88, 075202). Each is under its method's name: the screened hybrid HSE06; DD-PBE0, an unscreened hybrid with a share of 1/ε∞ = 0.225 of exact exchange (with ε∞ from r²SCAN in our DFT code); the meta-GGA r²SCAN; or the GGA PBEsol. With less exact exchange a trapped carrier tends to spread further. The cell has 120 sites, on r²SCAN's lattice from our DFT code, with the Γ point alone, a cutoff of 400 eV and the PAW files Al_GW, La_GW and O. The starting structure and the spin came from an earlier search over sites, shapes and spins, in r²SCAN and HSE06 in our DFT code. HSE06 relaxed it at that spin, aiming at forces under 0.05 eV/Å. Each method was then made self-consistent at that one structure and spin, from HSE06's orbitals. The contact term includes VASP's perturbative term for the core's polarisation at O, which VASP finds with a GGA's potential in every method. It leaves out the frozen core's polarisation at Al and La. No quadrupole coupling is given for La, as the field gradient there depends too much on the PAW file or on spin–orbit coupling. The calculation is scalar-relativistic, with no spin–orbit coupling, and so has no g shift and no orbital term. It has no vibrations either. Nuclear spins, moments and abundances are from EasySpin's table, after Stone (IAEA INDC(NDS)-0658 and 0650).", "lab_check": "For nuclei other than transition-metal guests' own, the method passed its check against 73 measured couplings of 45 centres: HSE06's median error in a coupling's size was 7%, with 65 within 30%. DD-PBE0's was 7%, r²SCAN's 10% and PBEsol's 19%. HSE06's median error in 16 measured quadrupole couplings' sizes was 8%, and 58 of 71 centres had the point group of their source's model. Signs weren't checked, and many of the measured values were read from abstracts or from others' tables. Another 8 measured centres have no finished calculation.", "known_error": "In tests in HSE06 on a few centres, the largest coupling of the atom with the most spin changed by up to 7% in a cell twice as large (5 centres, in SiC, AlN, Si₃N₄ and HfO₂), by up to 3% with a higher cutoff and finer grids (9 centres), and by under 1% when relaxed further (10). In the first two of those tests, weaker couplings changed by up to 11% and 6%. All of those were at the Γ point. For five more centres in smaller cells of InGaZnO₄, In₂O₃ and ZnO, three of them at a mean-value point, the higher cutoff and finer grids changed none by over 4%. In narrower gaps the spin reaches further, and the errors are larger: for Se⁺ in Si, in PBEsol, 512 sites on a mesh changed the nearest Si's coupling by about 20%, and a weaker one by over a factor of two. Each PAW file was tested on a few small radicals or free ions, against all-electron X2C in PySCF in the same functional, with the coupling's operator by our own code. Each isotope below has VASP's error in a for the worst test with s-like spin, and for the worst with pure p or d spin, whose a comes from polarisation alone, where there was such a test. Those errors are percentages of the all-electron HSE06 value, and a positive one lies on the side away from zero. With p or d spin, much of r²SCAN's and PBEsol's difference from HSE06 in a is this error in the core's treatment, so b and the atoms' spins compare the functionals more fairly. The field gradients weren't tested in that way. Quadrupole couplings of B, Zn, Ga, Ge and In may be somewhat off. Searching 61 defects again, with three times the random moves, found a lower state at 7 of their 183 stable charges (4%).", "definitions": "Couplings are for H = S·A·I, with the state's whole spin S, and include the sign of the isotope's magnetic moment. The isotropic part a is the contact term. The axial part b is half of the dipolar principal value of largest size, so an axial tensor has a + 2b along its axis and a − b across it. At g = 2, 28.0 MHz splits a line by 1 mT. Vzz is the electric field gradient's principal value of largest size, and η is |Vxx − Vyy|/|Vzz|. In the methods other than HSE06, b and Vzz are from the principal values whose axes lie nearest to HSE06's. An atom's spin is the net spin, in electrons, of all the space that is nearer to it than to any other atom, so a vacancy's is shared among its neighbours. The parts by angular momentum are those within its PAW sphere, which misses much of a diffuse orbital and can take in some of a neighbour's. Places are in Å from the defect's middle. They and the axes are in the Cartesian frame of the primitive cell below. A small v is a vacancy.", "notes": ["The quadrupole coupling of Al may be somewhat too small, through its PAW file."], "structure_in_HSE06": {"in_words": "One Al lies 0.83 Å from a 7-fold site of La, with 4 O at 1.80 to 1.81 Å.", "atoms_as_element_x_y_z_spin": ["Al 0.00 0.00 0.00 0.00", "O -1.52 0.92 0.27 0.03", "O 1.52 0.92 0.27 0.03", "O 0.00 -1.78 0.22 0.00", "O 0.00 0.00 -1.81 0.00", "La 1.99 1.13 -2.39 0.00", "La -1.99 1.14 -2.39 0.00", "La 0.00 -2.29 -2.39 0.00", "O 0.00 2.37 2.42 0.88", "O 2.30 -1.30 2.46 0.00", "O -2.30 -1.31 2.46 0.00"]}, "spin_on_all_atoms_by_element": {"HSE06": {"Al": 0.0, "La": -0.01, "O": 1.01}, "DD-PBE0": {"Al": 0.0, "La": -0.01, "O": 1.01}, "r²SCAN": {"Al": 0.0, "La": -0.01, "O": 1.01}, "PBEsol": {"Al": 0.0, "La": -0.01, "O": 1.01}}, "isotopes": {"²⁷Al": {"I": "5/2", "γ/2π_MHz/T": 11.103, "Q_barn": 0.1466, "natural_abundance_percent": 100.0, "tests_on_radicals": {"with s-like spin": {"all_electron_a_in_HSE06_MHz": 640, "VASP's_error_percent": {"HSE06": -1, "r²SCAN": -5, "PBEsol": 0}}, "with pure p spin": {"all_electron_a_in_HSE06_MHz": -118, "VASP's_error_percent": {"HSE06": 4, "r²SCAN": 11, "PBEsol": -4}}, "VASP's_error_in_b_in_HSE06_percent": 0}}, "¹⁷O": {"I": "5/2", "γ/2π_MHz/T": -5.774, "Q_barn": -0.0256, "natural_abundance_percent": 0.038, "tests_on_radicals": {"with s-like spin": {"all_electron_a_in_HSE06_MHz": -275, "VASP's_error_percent": {"HSE06": 3, "r²SCAN": 15, "PBEsol": 6}}, "with pure p spin": {"all_electron_a_in_HSE06_MHz": -58.8, "VASP's_error_percent": {"HSE06": 5, "r²SCAN": 69, "PBEsol": 19}}, "VASP's_error_in_b_in_HSE06_percent": 2}}, "¹³⁹La": {"I": "7/2", "γ/2π_MHz/T": 6.061, "Q_barn": 0.2, "natural_abundance_percent": 99.91, "tests_on_radicals": {"with pure d spin": "none", "with s-like spin": {"all_electron_a_in_HSE06_MHz": 2920, "VASP's_error_percent": {"HSE06": -8, "r²SCAN": -11, "PBEsol": -17}}, "VASP's_error_in_b_in_HSE06_percent": -2}}}, "about_the_shells": "No symmetry was imposed on the runs. The approximate point group has those of the crystal's operations that keep the nearby atoms within 0.07 Å (0.2 Å in a flexible network, if its bonds match), and the main spins and their couplings within 15%, in HSE06 or on a mesh if one was run. Spins and tensors are averaged over it, since the supercell and its k-point often have less symmetry than the defect. Where they split like nuclei by more than that, the group found is too low. A shell is the nuclei of one element that lie about as far from the defect's middle and whose principal values match within about 5% of the largest, by symmetry or by chance. Its values are their mean, and its place, neighbours and axis are those of one of them. Only the defect's own atoms, those with the most spin and the most strongly coupled are given, and none that lies nearly as close to the defect's image in the next cell. The values are for one frozen structure, whose spin can be gathered on fewer atoms than ESR finds. A real centre that hops or tunnels between like distortions shows their average, and one on another of the host's sites may differ.", "approximate_point_group": "Cs", "shells": [{"nucleus": "²⁷Al", "count": 1, "role": "the defect's own", "place_Å": "0.00 0.00 0.00", "from_the_nearest_atom_with_the_most_spin_Å": 3.39, "neighbours": "4 O at 1.80 to 1.81 Å", "spin_on_each_atom": {"HSE06": -0.003, "DD-PBE0": -0.003, "r²SCAN": -0.003, "PBEsol": -0.002}, "isotropic_a_MHz": {"HSE06": -1.66, "DD-PBE0": -1.64, "r²SCAN": -2.29, "PBEsol": -2.35}, "axial_b_MHz": {"HSE06": 0.49, "DD-PBE0": 0.5, "r²SCAN": 0.49, "PBEsol": 0.38}, "principal_values_in_HSE06_MHz": [-2.27, -2.05, -0.68], "axis_of_b_in_HSE06": "0.00 0.77 0.63", "quadrupole_coupling_eQVzz/h_MHz": {"HSE06": 8.07, "DD-PBE0": 8.04, "r²SCAN": 7.73, "PBEsol": 7.92}, "η_in_HSE06": 0.14}, {"nucleus": "¹⁷O", "count": 1, "role": "the one with the most spin in HSE06", "place_Å": "0.00 2.37 2.42", "neighbours": "5 La at 2.67 to 2.80 Å and 4 O at 2.96 to 3.01 Å", "spin_on_each_atom": {"HSE06": 0.882, "DD-PBE0": 0.873, "r²SCAN": 0.791, "PBEsol": 0.582}, "spin_in_its_sphere_in_HSE06": {"s": 0.012, "p": 0.692}, "isotropic_a_MHz": {"HSE06": -41.5, "DD-PBE0": -40.1, "r²SCAN": -88.2, "PBEsol": -21.4}, "core's_part_of_a_in_HSE06_MHz": 108, "axial_b_MHz": {"HSE06": -126, "DD-PBE0": -125, "r²SCAN": -114, "PBEsol": -81.7}, "principal_values_in_HSE06_MHz": [-293, 84.3, 83.7], "axis_of_b_in_HSE06": "0.00 0.63 0.78", "quadrupole_coupling_eQVzz/h_MHz": {"HSE06": -15.7, "DD-PBE0": -15.6, "r²SCAN": -14.0, "PBEsol": -9.5}, "η_in_HSE06": 0.0}, {"nucleus": "¹³⁹La", "count": 1, "place_Å": "0.00 4.62 3.86", "from_the_nearest_atom_with_the_most_spin_Å": 2.67, "neighbours": "7 O at 2.32 to 2.67 Å", "spin_on_each_atom": {"HSE06": 0.013, "DD-PBE0": 0.013, "r²SCAN": 0.012, "PBEsol": 0.011}, "spin_in_its_sphere_in_HSE06": {"s": 0.001, "p": 0.011, "d": -0.002, "f": 0.003}, "isotropic_a_MHz": {"HSE06": 1.77, "DD-PBE0": -1.37, "r²SCAN": 6.13, "PBEsol": -17.1}, "axial_b_MHz": {"HSE06": 27.7, "DD-PBE0": 27.8, "r²SCAN": 29.0, "PBEsol": 23.7}, "principal_values_in_HSE06_MHz": [57.1, -25.9, -25.8], "axis_of_b_in_HSE06": "0.00 0.84 0.54"}, {"nucleus": "¹³⁹La", "count": 2, "place_Å": "-1.97 3.36 0.79", "from_the_nearest_atom_with_the_most_spin_Å": 2.74, "neighbours": "7 O at 2.35 to 2.74 Å", "spin_on_each_atom": {"HSE06": -0.005, "DD-PBE0": -0.005, "r²SCAN": -0.006, "PBEsol": -0.005}, "spin_in_its_sphere_in_HSE06": {"p": -0.001, "d": -0.002}, "isotropic_a_MHz": {"HSE06": -15.0, "DD-PBE0": -14.9, "r²SCAN": -16.9, "PBEsol": -13.0}, "axial_b_MHz": {"HSE06": -0.98, "DD-PBE0": -0.95, "r²SCAN": -1.03, "PBEsol": -0.83}, "principal_values_in_HSE06_MHz": [-17.0, -14.6, -13.5], "axis_of_b_in_HSE06": "0.39 -0.10 0.92"}, {"nucleus": "¹⁷O", "count": 2, "place_Å": "-1.52 0.92 0.27", "from_the_nearest_atom_with_the_most_spin_Å": 3.01, "neighbours": "1 Al at 1.80 Å and 3 La at 2.53 to 2.72 Å", "spin_on_each_atom": {"HSE06": 0.032, "DD-PBE0": 0.034, "r²SCAN": 0.049, "PBEsol": 0.066}, "spin_in_its_sphere_in_HSE06": {"s": 0.001, "p": 0.03}, "isotropic_a_MHz": {"HSE06": -4.21, "DD-PBE0": -4.04, "r²SCAN": -6.88, "PBEsol": -3.23}, "core's_part_of_a_in_HSE06_MHz": 4.87, "axial_b_MHz": {"HSE06": -5.9, "DD-PBE0": -6.23, "r²SCAN": -8.4, "PBEsol": -10.1}, "principal_values_in_HSE06_MHz": [-16.0, 1.81, 1.58], "axis_of_b_in_HSE06": "0.48 0.39 0.78", "quadrupole_coupling_eQVzz/h_MHz": {"HSE06": -1.43, "DD-PBE0": -1.41, "r²SCAN": -1.31, "PBEsol": -1.23}, "η_in_HSE06": 0.81}, {"nucleus": "¹³⁹La", "count": 2, "place_Å": "-2.01 1.02 3.83", "from_the_nearest_atom_with_the_most_spin_Å": 2.8, "neighbours": "7 O at 2.34 to 2.80 Å", "spin_on_each_atom": {"HSE06": -0.005, "DD-PBE0": -0.005, "r²SCAN": -0.006, "PBEsol": -0.005}, "spin_in_its_sphere_in_HSE06": {"p": -0.001, "d": -0.002, "f": -0.001}, "isotropic_a_MHz": {"HSE06": -10.7, "DD-PBE0": -10.3, "r²SCAN": -11.3, "PBEsol": -6.76}, "axial_b_MHz": {"HSE06": -1.01, "DD-PBE0": -1.0, "r²SCAN": -1.14, "PBEsol": -0.64}, "principal_values_in_HSE06_MHz": [-12.7, -10.2, -9.07], "axis_of_b_in_HSE06": "0.71 0.47 -0.53"}, {"nucleus": "¹⁷O", "count": 2, "place_Å": "-1.93 3.34 4.46", "from_the_nearest_atom_with_the_most_spin_Å": 2.96, "neighbours": "4 La at 2.38 to 2.44 Å", "spin_on_each_atom": {"HSE06": 0.017, "DD-PBE0": 0.018, "r²SCAN": 0.026, "PBEsol": 0.038}, "spin_in_its_sphere_in_HSE06": {"p": 0.017}, "isotropic_a_MHz": {"HSE06": -2.12, "DD-PBE0": -2.05, "r²SCAN": -3.53, "PBEsol": -1.71}, "core's_part_of_a_in_HSE06_MHz": 2.66, "axial_b_MHz": {"HSE06": -3.34, "DD-PBE0": -3.53, "r²SCAN": -4.65, "PBEsol": -6.06}, "principal_values_in_HSE06_MHz": [-8.79, 1.28, 1.17], "axis_of_b_in_HSE06": "-0.52 0.53 0.68", "quadrupole_coupling_eQVzz/h_MHz": {"HSE06": -0.57, "DD-PBE0": -0.59, "r²SCAN": -0.66, "PBEsol": -0.85}, "η_in_HSE06": 0.19}, {"nucleus": "¹³⁹La", "count": 2, "place_Å": "-1.96 3.35 6.90", "from_the_nearest_atom_with_the_most_spin_Å": 4.98, "neighbours": "7 O at 2.35 to 2.77 Å", "spin_on_each_atom": {"HSE06": 0.0, "DD-PBE0": 0.0, "r²SCAN": 0.0, "PBEsol": 0.0}, "isotropic_a_MHz": {"HSE06": 1.81, "DD-PBE0": 1.93, "r²SCAN": 2.05, "PBEsol": -0.92}, "axial_b_MHz": {"HSE06": 0.59, "DD-PBE0": 0.64, "r²SCAN": 1.16, "PBEsol": 2.5}, "principal_values_in_HSE06_MHz": [2.99, 1.28, 1.15], "axis_of_b_in_HSE06": "-0.25 -0.17 0.95"}], "agreement_between_methods": {"about": "Each is against HSE06. The overlap is 1 − Σ|s − s′|/Σ(|s| + |s′|) over all atoms, and is 1 where their spins are the same. The counts and the mean are over the shells above that have a principal value of 5 MHz or more in HSE06, and the mean is of the changes' sizes, in the principal value whose axis lies nearest to that of HSE06's largest. DD-PBE0 has nearly HSE06's share of exact exchange in this host, so their agreement is little test.", "DD-PBE0": {"overlap_of_the_atoms'_spins": 0.99, "shells_with_the_same_sign_of_a": "5 of 6", "same_strongest_shell": true, "mean_change_in_the_largest_principal_value_percent": 3}, "r²SCAN": {"overlap_of_the_atoms'_spins": 0.91, "shells_with_the_same_sign_of_a": "6 of 6", "same_strongest_shell": true, "mean_change_in_the_largest_principal_value_percent": 22}, "PBEsol": {"overlap_of_the_atoms'_spins": 0.71, "shells_with_the_same_sign_of_a": "5 of 6", "same_strongest_shell": true, "mean_change_in_the_largest_principal_value_percent": 40}}, "host_crystal": {"space_group": "P-3m1", "primitive_cell_Å": ["3.9352 0.0000 0.0000", "-1.9676 3.4080 0.0000", "0.0000 0.0000 6.1270"], "supercell_matrix": [[2, 4, 0], [2, -2, 0], [-1, -2, -2]], "nearest_image_Å": 13.6}, "run_times": ["a rough start in PBEsol or PBEsol+U, an HSE06 relaxation, and the couplings in HSE06 and then in the three other methods, in VASP (120 atoms): 13,467 s on 16 vCPUs (AMD EPYC)."]}